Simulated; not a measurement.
{"formula": "TlIn5Cl6", "space_group": "C2/m", "property": "orbital make-up of the electronic states", "method": {"name": "r²SCAN+rVV10, with Löwdin's projections of the states", "program": "our DFT code", "known_error": "In our tests on 61 crystals, our DFT code and VASP agreed within 0.05 eV on a centre and 1 point on a share nine times in ten, but another choice of orbitals often changes a share by 10 to 60% of itself, and typically moves a centre by 0.1 eV, or by 0.3 for an early metal's d and 0.7 for a metal's p."}, "notes": ["Our DFT code projects the states on free atoms' orbitals, made orthogonal by Löwdin's method, and our own script averages over energy, so counts and shares are approximate.", "A shell's centre is the mean energy of the middle 80% of its filled states, over all its element's atoms, and its marks are the means around their 10% and 90% points. Its count includes its share of the bonds, so a formally empty shell has one too.", "Energies are from the valence-band top, and states are counted down to −17 eV. A shell may have gaps between its marks, so its centre is a mean and needn't be a level. Weight in a distant band can pull a mark far out, and the centre too.", "The shares of the highest filled and the lowest empty state are means over any states that are degenerate with them. Those within 0.3 eV can differ, since a flatter band nearby can outweigh that state.", "The rest of the states lies in shells that aren't named, such as most elements' outer s, or in no orbital, as between the atoms.", "These states are calculated without spin–orbit coupling, which would split In 5p and Tl 6p.", "The remaining notes are on the crystal's structure and ground state.", "Without spin–orbit coupling, the gap in r²SCAN+rVV10 of a halide of Tl or Pb is typically about 10% too narrow."], "caution": "The crystal's structure or ground state is in some doubt; see the notes after the results.", "structure": {"cell": {"a": 7.738, "b": 11.651, "c": 8.161, "beta": 101.4}, "sites": [["Tl", "2a", 0, 0, 0], ["In", "2d", 0, 0.5, 0.5], ["In", "4g", 0, 0.3078, 0], ["In", "4h", 0, 0.1474, 0.5], ["Cl", "4i", 0.3142, 0, 0.8229], ["Cl", "8j", 0.2183, 0.318, 0.713]], "relaxed_in": "r²SCAN+rVV10", "starting_structure": "a calculated one from the Alexandria database"}, "values": {"filled_shells": {"Tl 6s": {"electrons_per_atom": 1.9, "centre_eV": -5.11, "lower_mark_eV": -6.2, "upper_mark_eV": -2.3}, "Tl 6p": {"electrons_per_atom": 0.8, "centre_eV": null, "lower_mark_eV": null, "upper_mark_eV": -1.0}, "In 5s": {"electrons_per_atom": 1.8, "centre_eV": -2.91, "lower_mark_eV": -5.6, "upper_mark_eV": -0.5}, "In 5p": {"electrons_per_atom": 0.9, "centre_eV": null, "lower_mark_eV": null, "upper_mark_eV": -1.7}, "Cl 3p": {"electrons_per_atom": 5.4, "centre_eV": -3.55, "lower_mark_eV": -5.2, "upper_mark_eV": -1.8}}, "shares_within_0.3_eV_of_the_valence_band_top_percent": {"In 5s": 53, "Cl 3p": 41, "In 5p": 2, "Tl 6s": 1, "Tl 6p": 1, "the rest": 1}, "shares_within_0.3_eV_of_the_conduction_band_bottom_percent": {"In 5p": 58, "Tl 6p": 20, "In 5s": 5, "Cl 3p": 5, "the rest": 12}, "shares_of_the_highest_filled_state_percent": {"In 5s": 54, "Cl 3p": 40, "Tl 6s": 3, "In 5p": 2, "the rest": 1}, "shares_of_the_lowest_empty_state_percent": {"In 5p": 74, "Tl 6p": 9, "Cl 3p": 2, "the rest": 15}}, "ground_state": {"method": "r²SCAN+rVV10", "program": "our DFT code", "energy_above_hull_meV_per_atom": 81, "magnetic_order": "none"}, "notes_on_the_results": {"notes": ["Part of Tl 6p lies far down, among the s bands, which pull its lower mark down to −13.9 eV, and can pull its centre too, which comes out at −4.38 eV, so neither is given as a value.", "Part of In 5p lies far down, among the s bands, which pull its lower mark down to −15.7 eV, and can pull its centre too, which comes out at −5.48 eV, so neither is given as a value.", "The remaining notes are on the crystal's structure and ground state.", "The crystal's relaxation moved far from the starting structure."]}, "run_times": {"this_property": ["Our DFT code, r²SCAN+rVV10 single point with density of states (12 atoms, 4×4×4 k-mesh, 567-point k-mesh for the density of states): 33 s on 16 vCPUs (Intel Xeon)."]}}